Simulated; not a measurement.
{"formula": "La3SbO3", "space_group": "C2/m", "property": "point defect", "of": {"defect": "F on O's site", "site": ["O", "4i", 0.3104, 0, 0.589]}, "method": {"name": "HSE06 supercell at one k-point, with the atoms held where r²SCAN left them after a search in PBEsol, and corrected for its size", "program": "VASP 6.6.1, with our DFT code for the band gap and the permittivities, and pydefect 0.10.1 for the correction"}, "notes": ["Only the nearest neighbours are listed, so longer bonds may be left out."], "caution": "Some of these results are doubtful; see the notes after them.", "structure": {"cell": {"a": 13.893, "b": 4.123, "c": 12.379, "beta": 118.66}, "sites": [["La", "4i", 0.1192, 0, 0.4442], ["La", "4i", 0.1279, 0, 0.8989], ["La", "4i", 0.3462, 0, 0.7933], ["Sb", "4i", 0.377, 0, 0.317], ["O", "4i", 0.064, 0, 0.2024], ["O", "4i", 0.3104, 0, 0.589], ["O", "4i", 0.3392, 0, 0.9883]], "relaxed_in": "r²SCAN", "starting_structure": "a measured one from the Crystallography Open Database"}, "values": {"host_band_gap_eV": 1.3, "stable_charges": [1, 0, -1], "transition_levels": [{"charges": "+1/0", "above_valence_band_eV": 0.72, "below_conduction_band_eV": 0.58}, {"charges": "0/-1", "above_valence_band_eV": 0.91, "below_conduction_band_eV": 0.39}]}, "ground_state": {"method": "r²SCAN", "program": "our DFT code", "energy_above_hull_meV_per_atom": 0, "magnetic_order": "none"}, "notes_on_the_results": {"notes": ["Charges from +1 to −1 were calculated, in a supercell of 70 atoms whose images lie 12.4 Å apart. There, at one mean-value k-point, away from Γ, VASP relaxed 13 defect structures with PBEsol, and then, with r²SCAN, the best at each charge that the defect held. A relaxation stops, often at its first step in the second functional, once it is predicted to gain under 4 meV more in the first or 8 meV in the second, and that gain is counted. One that runs out of steps may have up to 50 meV left. The size correction (after Kumagai and Oba) uses a static permittivity of 23 to 31 by axis. Of three sites it is on the one that is lowest at a charge of +1, by 0.10 and 0.11 eV in PBEsol. Its other charges were started only there, and on another site its levels may differ.", "VASP then ran HSE06 on three of the defect's structures and on the perfect cell, with the atoms held. Those are the states that were stable in r²SCAN or might become so, and the hybrid hasn't tested any other charge. The valence-band top is the perfect cell's highest level, moved by r²SCAN's step from its k-point to the true top, and the gap of 1.3 eV is HSE06's by our DFT code. These values leave out spin–orbit coupling, which narrows the ground state's gap by 0.03 eV.", "As the Fermi level rises through the gap, the defect's charge goes from +1 to 0, then −1. (+1/0) lies 0.72 eV above the valence-band top and 0.58 eV below the conduction-band bottom. (0/−1) lies 0.91 eV above the valence-band top and 0.39 eV below the conduction-band bottom.", "Counting from the valence-band top, the study from r²SCAN's energies, in the same gap, has (+1/0) at 0.59 eV; (0/−1) at 0.85 eV.", "At a charge of +1, it has 4 La at 2.46 to 2.53 Å and 2 O at 2.84 Å, where O had 4 La at 2.33 to 2.40 Å and 2 O at 2.89 Å. At a charge of 0, with one unpaired electron and 49% of the atoms' spin on three La, it has 4 La at 2.48 to 2.54 Å and 3 O at 2.83 to 2.90 Å, where O had 4 La at 2.33 to 2.40 Å and 2 O at 2.89 Å. At a charge of −1, it has 4 La at 2.49 to 2.55 Å and 3 O at 2.83 to 2.86 Å, where O had 4 La at 2.33 to 2.40 Å and 2 O at 2.89 Å.", "Much of the conduction-band bottom lies on La, whose 4f levels r²SCAN misplaces, so the defect's levels are less sure than usual. Not every starting structure settled in the search for a distortion that traps an electron at a charge of +1, so a lower state at a charge of 0 may have been missed.", "The charge 0 is stable by only 0.10 eV, which is within this method's error, so it may not be stable at all. In the study in r²SCAN, the last electron at a charge of −1 is bound hardly more deeply, if at all, than one that traps itself in the perfect crystal, which gains perhaps 0.42 eV with its self-interaction avoided. So it may belong or pass to the host, and that charge may not be stable.", "The remaining notes are on the crystal's structure and ground state.", "At its size, the gap in r²SCAN is typically 20 to 40% too narrow, by our tests, and can be under half the real one."], "on_the_method": {"known_error": "Twenty donors' levels were 0.13 eV from measured ones on average, but the eight deeper than 0.1 eV were 0.3 off and the worst 1.2."}}, "run_times": {"this_property": ["Our DFT code, HSE06 single point with band energies (14 atoms, 54 k-points, bands at 4 k-points): 6.5 min on 16 vCPUs (AMD EPYC).", "Our DFT code, r²SCAN single point with band energies (14 atoms, 100 k-points, bands at 4 k-points): 23 s on 4 vCPUs (AMD EPYC).", "Our DFT code, r²SCAN DFPT Γ-point phonons, permittivity and Born charges with their ground state (14 atoms, 80 k-points, 405-point k-mesh for the density and further k-points of its own for the field's response): 3.0 min on 16 vCPUs (AMD EPYC).", "pydefect, finite-size charge corrections, 19 runs: 2 to 4 s each on 4 vCPUs, summing to 46 s.", "Its runs, timed or not, include those on the perfect crystal, and the semilocal search for the defect's structures."]}}